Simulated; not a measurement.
{"series": "Single impacts of Ar on α-cristobalite SiO₂(101) with 4.9 Si–H per nm², along the normal, aimed at point 1 of an evenly scattered sequence", "what_changes": "the impact's energy", "about": "These values are gathered from the members' own records, and the series may have further members that aren't given here. A pair of members is compared in the methods that have both. The methods disagree on it if two put it in opposite orders, each by more than any stated margin, and it's otherwise too close to tell if one is within that margin. Signs are counted likewise. A percentage is null where the mean size is within the margin. Agreement between methods doesn't show that they're right.", "quantities": [{"quantity": "the share of its energy that the projectile takes away, in %", "methods_and_checks": ["Each value is from one trajectory of a neutral atom into a slab at rest, by Born–Oppenheimer dynamics in VASP in the functional that is named. It hasn't been checked against measurements. The periodic cells are small, which can change what leaves and the damage. Such cells were tested against much larger ones with Ar, on a learned potential. Where either cell lost an atom off its top, both lost as many in about 70%. The counts of broken bonds differed by 28% of their mean. Bonds are judged by distance."], "members": [{"member": "25 eV", "note": "In r²SCAN: The Ar is reflected, and keeps 1.95 eV (7.8% of its energy). Knocked clear, but too slow to get away: H. Once relaxed, the slab's remaining atoms are within 0.4 Å of their places, and no bond between them is broken or new. Its own record lists a doubt.", "r²SCAN": 7.8}, {"member": "50 eV", "note": "In r²SCAN: The Ar is still trapped at the end, and once relaxed lies 2.0 Å beneath the host's top, 2.49 Å from the nearest Si. Knocked off the top: H. Once relaxed, atoms of the slab that have moved by over 1 Å: 1 Si and 3 O (the deepest began 6.5 Å beneath the host's top), of which 2 took a like atom's place. The furthest move is 5.60 Å. Bonds between its remaining atoms that are broken: 3 Si–O. New ones: 3 Si–O (1.60 to 1.80 Å). Its own record lists a doubt.", "r²SCAN": 0.0}]}, {"quantity": "the projectile's greatest depth beneath the host's highest atom, in Å", "methods_and_checks": ["Each value is from one trajectory of a neutral atom into a slab at rest, by Born–Oppenheimer dynamics in VASP in the functional that is named. It hasn't been checked against measurements."], "members": [{"member": "25 eV", "note": "Its own record lists a doubt.", "r²SCAN": 0.4}, {"member": "50 eV", "note": "Its own record lists a doubt.", "r²SCAN": 2.6}]}, {"quantity": "the greatest kinetic energy of any of the slab's atoms, in eV", "methods_and_checks": ["Each value is from one trajectory of a neutral atom into a slab at rest, by Born–Oppenheimer dynamics in VASP in the functional that is named. It hasn't been checked against measurements."], "members": [{"member": "25 eV", "note": "Its own record lists a doubt.", "r²SCAN": 4.7}, {"member": "50 eV", "note": "Its own record lists a doubt.", "r²SCAN": 14.16}]}, {"quantity": "the potential energy at the step with the greatest force on the projectile, in eV", "methods_and_checks": ["Single points in VASP on structures from one r²SCAN trajectory for each member, counted from the slab at rest and the projectile far away. All the methods share those structures, and what an impact leaves is partly chance, so their agreement doesn't make a jump between members a trend. No such energy has been checked against a measurement."], "members": [{"member": "25 eV", "note": "Its own record lists a doubt.", "r²SCAN": 13.52, "r²SCAN+rVV10": 13.29, "PBEsol": 12.76, "RPBE": 13.83}, {"member": "50 eV", "note": "Its own record lists a doubt.", "r²SCAN": 20.24, "r²SCAN+rVV10": 20.02, "PBEsol": 19.26, "RPBE": 20.67}], "agreement": {"margin": 0.2, "all methods": {"on_each_member's_sign": {"agree": 2, "disagree": 0}, "on_each_pair's_order": {"agree": 1, "disagree": 0}}, "r²SCAN+rVV10 against r²SCAN": {"on_each_member's_sign": {"agree": 2, "disagree": 0}, "on_each_pair's_order": {"agree": 1, "disagree": 0}, "mean_difference": -0.225, "mean_absolute_difference_as_percent_of_the_mean_size": 1.3, "mean_absolute_difference_in_changes_between_members_as_percent_of_their_mean_size": 0.1}, "PBEsol against r²SCAN": {"on_each_member's_sign": {"agree": 2, "disagree": 0}, "on_each_pair's_order": {"agree": 1, "disagree": 0}, "mean_difference": -0.87, "mean_absolute_difference_as_percent_of_the_mean_size": 5.2, "mean_absolute_difference_in_changes_between_members_as_percent_of_their_mean_size": 3.3}, "RPBE against r²SCAN": {"on_each_member's_sign": {"agree": 2, "disagree": 0}, "on_each_pair's_order": {"agree": 1, "disagree": 0}, "mean_difference": 0.37, "mean_absolute_difference_as_percent_of_the_mean_size": 2.2, "mean_absolute_difference_in_changes_between_members_as_percent_of_their_mean_size": 1.8}}}]}